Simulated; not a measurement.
{"formula": "K2Ag2SrCl6", "space_group": "C2/m", "property": "effective masses", "method": {"name": "r²SCAN+rVV10 without spin–orbit coupling or phonons, as the bare bands' conductivity masses, averaged over each edge's carriers at 300 K", "program": "The DFT code and BoltzTraP2 26.3.1", "known_error": "In our tests against HSE06 with spin–orbit coupling, r²SCAN's mean masses were 8% off for the electrons of 12 semiconductors and 13% off for the holes of nine, which were mostly too light."}, "notes": ["A carrier's mass is the harmonic mean over directions.", "The distance to the next band is the least at one k-point, among the states within 0.1 eV of the edge.", "Coordinates of k are in the reciprocal axes of the conventional cell.", "The remaining notes are on the crystal's structure and ground state.", "r²SCAN+rVV10 puts Cu's and Ag's filled d levels too high, so such a compound's gap is typically 1 to 2 eV too narrow, and can close."], "structure": {"cell": {"a": 13.668, "b": 7.446, "c": 7.128, "beta": 117.56}, "sites": [["K", "4i", 0.2412, 0, 0.6719], ["Ag", "4i", 0.4282, 0, 0.2819], ["Sr", "2a", 0, 0, 0], ["Cl", "4i", 0.2267, 0, 0.0884], ["Cl", "8j", 0.0731, 0.2586, 0.3349]], "relaxed_in": "r²SCAN+rVV10", "starting_structure": "a calculated one from the Alexandria database"}, "values": {"electron_mass_mₑ": 0.51, "electron_masses_by_direction_mₑ": {"at 8° from the normal to the bc plane": 0.44, "along b": 0.51, "at 8° from c": 0.6}, "electron_density_of_states_mass_mₑ": 0.5, "effective_density_of_conduction_states_at_300_K_per_cm3": 8.9e+18, "conduction_bottom_at": "Γ", "distance_to_the_next_conduction_band_eV": 1.77, "hole_mass_mₑ": 2.8, "hole_masses_by_direction_mₑ": {"along b": 1.6, "at 14° from a": 2.7, "at 14° from the normal to the ab plane": 17}, "hole_density_of_states_mass_mₑ": 3.3, "effective_density_of_valence_states_at_300_K_per_cm3": 1.5e+20, "valence_top_at": "zone-boundary point k = (0, 0, 0.5)", "distance_to_the_next_valence_band_eV": 0.09}, "ground_state": {"method": "r²SCAN+rVV10", "program": "dft", "energy_above_hull_meV_per_atom": 85, "magnetic_order": "none"}, "run_times": {"this_property": ["r²SCAN+rVV10 single point with band energies, 5 runs (11 atoms, 30 k-points): from 7 s (bands at 55 k-points) to 47 s (bands at 320 k-points) on 16 vCPUs, summing to 1.7 min.", "BoltzTraP2, band interpolation and Boltzmann transport (11 atoms, 3 bands, 350 irreducible k-points): 5 s on 4 vCPUs (Intel Xeon).", "Together these used 28 vCPU-minutes."]}}